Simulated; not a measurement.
{"formula": "Co2Pt", "space_group": "Pnma", "property": "magnetic moments under pressure", "method": {"name": "r²SCAN, from cells of slightly less and more volume with the shape and atoms relaxed, at 0 K", "program": "dft", "known_error": "In our tests of r²SCAN on three strongly magnetic metals, the net moment's fall with pressure was within 12% of the measured one in two of them, but three times too small in YFe₂, and in 29 crystals whose d ln m/d ln V was 1 or more, another meta-GGA found no magnetic order in half, and typically differed by a factor of two in the rest."}, "notes": ["The values leave out spin–orbit coupling.", "The remaining notes are on the crystal's structure and ground state.", "r²SCAN puts the magnetic metals Cr, Fe and Co too low in energy beside many of their compounds, so one that has been made can seem unstable, most of all where that element is among its competing phases.", "r²SCAN can give a metal moments that are too large, or that the real one lacks, and can choose the wrong order."], "structure": {"cell": {"a": 5.188, "b": 3.75, "c": 7.731}, "sites": [["Co", "4c", 0.1098, 0.25, 0.2415], ["Co", "4c", 0.12, 0.25, 0.9198], ["Pt", "4c", 0.1333, 0.25, 0.5884]], "relaxed_in": "r²SCAN", "starting_structure": "a calculated one from the Alexandria database"}, "values": {"log_moment_slope_with_log_volume": 0.38, "hydrostatic_bulk_modulus_GPa": 216}, "ground_state": {"method": "r²SCAN", "program": "dft", "energy_above_hull_meV_per_atom": 40, "magnetic_order": "ferromagnetic"}, "notes_on_the_results": {"notes": ["With 2% less and more volume (steps of 0.02 in ln V), and the shape and atoms relaxed, in the same magnetic order, the pressure changes by +4.55 and −4.11 GPa, which is a bulk modulus of 216 GPa. Each 1% of volume changes a by 0.34%, b by 0.31% and c by 0.35%.", "The integral of the spin density's size, which is 1.61 μB per atom, changes by −0.81% when squeezed and by +0.72% when stretched, so d ln m/d ln V is 0.38. The net moment changes by −0.034 and +0.030 μB per formula unit."]}, "run_times": {"this_property": ["r²SCAN relaxation in a fixed cell, 8 runs (12 atoms, 600 k-points, spin-polarised): from 35 s (3 steps) to 74 s (4 steps) on 16 vCPUs (AMD EPYC), summing to 6.8 min."]}}